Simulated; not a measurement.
{"formula": "Fe4(PO4)3(OH)3", "space_group": "C2/c", "property": "magnetocrystalline anisotropy and orbital moments", "method": {"name": "r²SCAN with spin–orbit coupling, in the projected form, by second variation, without the spins' canting", "program": "dft", "known_error": "On insulators with first-row d³ or high-spin d⁵ ions in our tests, it missed the measured anisotropy by up to 0.35 meV per magnetic atom. On eight of those in the DFT code, second variation missed by up to 0.13 meV, which was half of that crystal's measured value, and gave the wrong sign for one with a tiny anisotropy. r²SCAN has no unique form for spins that can tilt. On 60 random magnets with small cells, in the DFT code but with older PAW data and coarser k-meshes, the spin–orbit part in its multicollinear form, which we trust less, differed from the projected form's by a median of 21%, and had the other sign for 6."}, "notes": ["These values belong to the calculated collinear order, which may well not be the real one, and another order would have others.", "The anisotropy is for 0 K, and includes the dipolar energy. We haven't tested the orbital moments against measurements.", "The remaining notes are on the crystal's structure and ground state.", "In our tests on oxides, the gap in r²SCAN with a U missed measured ones by 0.5 eV on average, and was about as often too wide as too narrow.", "r²SCAN+U can choose the wrong magnetic order, or give one to a crystal that really has none."], "caution": "Some of these results are doubtful; see the notes after them.", "structure": {"cell": {"a": 19.592, "b": 7.443, "c": 7.459, "beta": 102.51}, "sites": [["Fe", "8f", 0.0768, 0.2234, 0.158], ["Fe", "8f", 0.1692, 0.4871, 0.8562], ["H", "4e", 0, -0.0054, 0.25], ["H", "8f", 0.206, 0.2957, 0.1277], ["P", "4e", 0, 0.6172, 0.25], ["P", "8f", 0.1696, 0.1382, 0.5891], ["O", "4e", 0, 0.1251, 0.25], ["O", "8f", 0.0216, 0.2618, 0.9165], ["O", "8f", 0.0627, 0.4954, 0.2351], ["O", "8f", 0.1142, 0.004, 0.6148], ["O", "8f", 0.1394, 0.2593, 0.421], ["O", "8f", 0.1645, 0.3722, 0.1022], ["O", "8f", 0.1905, 0.26, 0.7581], ["O", "8f", 0.2341, 0.0408, 0.5548]], "relaxed_in": "r²SCAN+U (U = 2.5 eV on Fe)", "starting_structure": "a measured one from the Crystallography Open Database"}, "values": {"anisotropy_constant_MJ_per_m3": 0.011, "anisotropy_energy_meV_per_magnetic_atom": 0.0044, "easy_axis": "b", "hard_axis": "[−0.21 0 1]", "direction_is_clear_of_the_known_error": false, "orbital_moments_μB": {"spins along b": {"Fe1": 0.014, "Fe2": 0.014}, "spins along [0.56 0 1]": {"Fe1": 0.014, "Fe2": 0.015}}}, "ground_state": {"method": "r²SCAN+U", "program": "dft", "energy_above_hull_meV_per_atom": 0, "magnetic_order": "antiferromagnetic"}, "notes_on_the_results": {"notes": ["In the calculated order, spins are parallel out to 2.99 Å, and opposed in all of the Fe1–Fe1 pairs at 3.57 Å and in all of the Fe2–Fe2 pairs at 3.73 Å. An element's sites are numbered as they come in the structure. The real crystal's pattern can be another.", "Spin–orbit coupling is added to the collinear state by second variation. In r²SCAN the spin moments within atomic spheres are Fe1 ±3.87, Fe2 ±3.88, O2 ±0.10, O3 ±0.10, O4 ±0.11, O5 ±0.11, O7 ±0.10, O8 ±0.11 μB. This calculation leaves out the U, so its moments and gap differ from the ground state's. Without spin–orbit coupling, and on a rough k-mesh, the gap is about 1.9 eV.", "The easiest direction comes out as b. Spins along [0.56 0 1] cost 0.0044 meV per magnetic atom more, and along [−0.21 0 1], the hardest, 0.1208. The barrier between the first two is K = 0.0107 MJ/m³, to within about 0.0002 from the k-points and their smearing. K is less than semilocal functionals usually miss by in an insulator, so which direction is easier isn't settled.", "In meV per magnetic atom, the energy along [0.56 0 1] less that along b is made of +0.0027 from spin–orbit coupling in second variation and +0.0018 from the dipolar fields between the atoms (without a sample's shape). Half the change in each element's spin–orbit energy is Fe −0.0006, H +0.0000, P −0.0001, O +0.0033. That splits what two elements cause together equally between them, and would add up to the first part if second order were exact.", "Orbital moments are means over a site's atoms, projected on orthogonalised (Löwdin) atomic orbitals, in second variation, and positive where parallel to the atom's spin.", "The dipolar part is summed over the spin density of the run without spin–orbit coupling. It leaves out each atom's field on itself, taking an atom to be all the points that lie nearest to it.", "In its projected form, r²SCAN sees the spin density only along the direction that is being tested, so a tilt of the spins away from that direction has no exchange field. Symmetry lets the spins cant when they lie along some of these directions. The projected form leaves out the energy of that canting, which can exceed the whole anisotropy, and reverse its sign. Second variation in the multicollinear form, which includes canting but can also give an ion a false anisotropy, above all one of spin ½, would make the whole energy along [0.56 0 1] less that along b +0.0169 meV per magnetic atom, in place of +0.0044.", "The finest k-mesh has 216 points, with a smearing of 0.05 eV. The directions are compared by their free energies at that smearing. The PAW data and the cutoff, of 594 eV, are the defaults of the DFT code."]}, "run_times": {"this_property": ["r²SCAN single point (50 atoms, 3×3×3 k-mesh, spin-polarised): 78 s on 8 vCPUs (Intel Xeon).", "NumPy and SciPy, dipolar sum over the spin density: 68 s on 8 vCPUs (Intel Xeon).", "r²SCAN single point with force-theorem magnetic anisotropy, continued from the converged state, 2 runs (50 atoms, 3×3×3 k-mesh, 6×6×6 k-mesh for the non-self-consistent bands, spin-polarised): 6.7 to 10 min each on 8 vCPUs (Intel Xeon).", "Together these used 2.6 vCPU-hours."]}}